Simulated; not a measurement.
{"formula": "CaPtInGa", "space_group": "C2/m", "property": "plasma frequency and Fermi velocity", "method": {"name": "r²SCAN", "program": "The DFT code and BoltzTraP2 26.3.1", "known_error": "In our tests on 28 metals, its plasma frequencies missed the measured ones by 13% in the median and were mostly too high, most of all in the magnets Fe and FeSn, at 1.7 and 2.6 times the measured."}, "notes": ["BoltzTraP2 interpolated the bands from 2527 irreducible k-points. The sums over the Fermi surface are at 300 K, without spin–orbit coupling. The plasma frequency is Drude's, unscreened. All electrons are taken to have one mean free path λ, which isn't calculated. Correlations that make electrons heavier are left out."], "structure": {"cell": {"a": 10.39, "b": 4.319, "c": 7.455, "beta": 91.37}, "sites": [["Ca", "4i", 0.0694, 0, 0.2733], ["Pt", "4i", 0.2131, 0, 0.7262], ["In", "4i", 0.3556, 0, 0.0503], ["Ga", "4i", 0.3532, 0, 0.4437]], "relaxed_in": "r²SCAN", "starting_structure": "a calculated one from the Open Quantum Materials Database"}, "values": {"plasma_frequency_eV": 4.66, "rms_fermi_velocity_1e5_m_per_s": 6.59, "resistivity_times_mean_free_path_1e-16_ohm_m2": 15.8, "lowest_plasma_frequency_eV": 3.87, "highest_plasma_frequency_eV": 5.24, "resistivity_times_mean_free_path_along_best_axis_1e-16_ohm_m2": 12.9, "resistivity_times_mean_free_path_along_worst_axis_1e-16_ohm_m2": 20.7}, "ground_state": {"method": "r²SCAN", "program": "dft", "energy_above_hull_meV_per_atom": 0, "magnetic_order": "none"}, "notes_on_the_results": {"notes": ["The plasma frequency is 5.24 eV along b, 4.75 at 7° from the normal to the ab plane and 3.87 at 7° from a, with a root mean square of 4.66. On their own k-mesh, these sums have 0.40 states per eV and atom at the Fermi level.", "The resistivity times λ is 12.9 × 10⁻¹⁶ Ω m² along b, 15.7 at 9° from the normal to the ab plane and 20.7 at 9° from a, with a harmonic mean of 15.8."]}, "run_times": {"this_property": ["r²SCAN single point with band energies, 8 runs (8 atoms, 288 k-points): from 13 s (bands at 134 k-points) to 27 s (bands at 1,264 k-points) on 16 vCPUs (AMD EPYC), summing to 2.6 min.", "BoltzTraP2, band interpolation and Boltzmann transport, 4 runs (8 atoms, 5 bands): from 6 s (134 irreducible k-points) to 33 s (2,527 irreducible k-points) on 4 vCPUs (AMD EPYC), summing to 54 s.", "Together these used 45 vCPU-minutes."]}}